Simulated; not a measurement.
{"formula": "V3Mn", "space_group": "R-3m", "property": "optical response and colour of a metal", "method": {"name": "r²SCAN", "program": "dft", "known_error": "In our tests on 21 metals, its reflectance near 633 nm missed the measured one by 4 percentage points in the median, but by 19 to 28 in copper, TiN and AuAl₂, and in an earlier test by 38 in VN."}, "notes": ["The spectrum is that of independent particles, without local fields or spin–orbit coupling. The free electrons' damping isn't calculated, but taken as 0.1 eV. The transitions between bands are smeared by 0.1 eV, and their lifetimes, which would smooth peaks and dips, are left out.", "A reflectance is a flat surface's at normal incidence, and the colour is that of its mirror reflection in daylight. They and ε are means over polarisations. The film is free-standing and has that mean ε, and the sunlight is AM1.5G. The sphere is far smaller than the wavelength, and a value for a range is a mean over photon energy. The dip is the lowest clear local minimum from 390 to 750 nm, and its place is only rough.", "These are the figures of the magnetic order that is given, and can change much with that order. The plasma energy and colour can be far off if the moments are false.", "The lowest plasmon is taken as the first energy at which ε₁ rises through zero with an ε₂ under 2, or under 5 if that zero is sharp. The strongest peak of energy loss can lie far higher. Over 8 eV ε₁ often grazes zero, so the plasmon can be many eV wide, and another zero could have counted. Its energy hasn't been tested against measurement.", "The remaining notes are on the crystal's structure and ground state.", "r²SCAN can give a metal moments that are too large, or that the real one lacks, and can choose the wrong order."], "caution": "The crystal's structure or ground state is in some doubt; see the notes after the results.", "structure": {"cell": {"a": 4.078, "c": 10.796}, "sites": [["V", "3a", 0, 0, 0], ["V", "6c", 0, 0, 0.25], ["Mn", "3b", 0, 0, 0.5]], "relaxed_in": "r²SCAN", "starting_structure": "a calculated one from the Open Quantum Materials Database"}, "values": {"unscreened_plasma_energy_of_free_electrons_eV": 3.78, "polarisation_of_plasmon_and_onset": "none, as they are those of the mean ε", "lowest_plasmon_eV": 10.48, "interband_onset_eV": null, "reflectance_percent": {"450 nm": 58, "550 nm": 60, "633 nm": 61, "650 nm": 61}, "permittivity_at_633_nm": {"ε1": 1.2, "ε2": 33}, "dip_in_reflectance": {"wavelength_nm": 410, "reflectance_percent": 57}, "interband_ε2": {"0.5 eV": 76, "0.75 eV": 50, "1 eV": 60, "1.25 eV": 53, "1.5 eV": 40, "2 eV": 33, "3 eV": 23, "5 eV": 9.4}, "colour_CIELAB": {"L*": 82, "a*": 1, "b*": 2, "C*": 2}, "sunlight_absorbed_by_an_opaque_piece_percent": 37, "daylight_through_a_10_nm_film_percent": 14, "width_of_hyperbolic_range_eV": 0.0, "absorption_of_a_small_sphere_in_water_um2_per_um3": {"400 to 700 nm": 9.6, "700 to 1350 nm": 3.2}, "mean_interband_ε2_from_800_to_2500_nm": 54}, "ground_state": {"method": "r²SCAN", "program": "dft", "energy_above_hull_meV_per_atom": 38, "magnetic_order": "antiferromagnetic"}, "notes_on_the_results": {"notes": ["The mean ε₁ first rises through zero at 0.63 eV, but with an ε₂ of 65 that is too damped to count as a plasmon. The lowest zero that is sharp, or has little loss, is the plasmon at 10.48 eV.", "Up to 8 eV, the mean ε₂ of the transitions between bands has a local peak of 4.5 at 7.5 eV. It is already over 1 at 0.3 eV, the lowest energy that is looked at, so no onset is given. A clear window, in which it stays under 1 just above the plasmon, is looked for only where the plasmon lies under 5 eV.", "At 633 nm, by axis, ε is 3.7 + 36i across c and −3.7 + 28i along c.", "The absorption of a small sphere of it in water has no strong, clear peak between 0.5 and 5 eV, but rises to 41 μm² per μm³ by 5 eV. The sphere's plasmon needs ε₁ near −3.5 and a small ε₂.", "From 1.27 eV to 2.26 eV, ε₁ is negative for one polarisation and positive for another, and that is the widest of several such stretches. But to count as hyperbolic it has to be larger in size than ε₂ in both, and no such range is 0.05 eV wide. Within that stretch it comes nearest at 1.83 eV, where ε is 5.6 + 36i across c and −4.9 + 32i along c.", "The remaining notes are on the crystal's structure and ground state.", "The crystal's relaxation began in space group Fm-3m with 4 atoms in the primitive cell, and didn't keep that symmetry.", "Another structure of this formula, one from Alexandria in space group Immm, lies 21 meV per atom below the crystal.", "Against the structure on which the magnetic orders were first compared, the lowest one's relaxation strains the crystal by up to 5.6%."]}, "run_times": {"this_property": ["r²SCAN single point with independent-particle optics (8 atoms, 2,048 k-points, 129 bands, k·p interpolation between the k-points, spin-polarised): 95 s on 16 vCPUs (AMD EPYC)."]}}